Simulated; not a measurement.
{"formula": "La3NiInS7", "space_group": "P6_3", "property": "surface energy and band edges", "of": {"face": "(1 0 -1 0)", "termination": "S, with S at 0.42 Å and La at 0.96 Å beneath it as cut"}, "method": {"name": "r²SCAN on a slab, with HSE06 for the band edges that are marked so", "program": "dft", "known_error": "Magnets with a gap are untested, and on ten faces of other crystals ionisation energies were on average 0.8 eV too low in r²SCAN and 0.4 eV off in HSE06, and up to 1.7 and 1.1 too low."}, "notes": ["The slab was started in the crystal's magnetic order, and no other was tried at the face.", "The band edges are the crystal's own, and leave out the face's states in the gap.", "The moments are sizes, for each element's outermost atoms, however deep those lie. Each is within a sphere whose radius is about 0.4 of its atom's shortest bond, so a change in that bond at the face changes the value by that alone.", "The cut breaks 12.4 La–S (2.87 to 3.13 Å) bonds per nm², for the two new faces together.", "The slab's atoms weren't shaken in DFT, so any distortion that orders the orbitals at the face may have been missed. In our tests with a U on six faces whose ions have a choice of orbitals, shaking lowered two surface energies, by 12 and 23%.", "The slab is bare and stoichiometric. A learned potential (PET-OMat) chose its cut and starting positions, from which r²SCAN relaxed it, with its middle held. A reconstruction may have been missed.", "The remaining notes are on the crystal's structure and ground state.", "r²SCAN can choose the wrong magnetic order, or give one to a crystal that really has none."], "caution": "Some of these results are doubtful; see the notes after them.", "values": {"surface_energy_J_per_m2": 0.62, "ionisation_energy_eV": 5.73, "electron_affinity_eV": 4.03, "ionisation_energy_hse06_eV": 6.22, "electron_affinity_hse06_eV": 3.26, "gap_at_face_eV": 1.25, "filled_surface_states_above_valence_top_eV": 0.21, "empty_surface_states_below_conduction_bottom_eV": 0.24, "tensile_surface_stress_averaged_over_directions_N_per_m": 1.4, "outer_atoms_move_out_from_slab_middle_A": {"S": -0.4}, "moment_within_spheres_of_topmost_atoms_μB": {"Ni": 1.39}, "their_moment_within_spheres_in_the_crystal_μB": {"Ni": 1.41}}, "structure": {"cell": {"a": 10.111, "c": 6.391}, "sites": [["La", "6c", 0.1541, 0.3734, 0], ["Ni", "2a", 0, 0, 0.3247], ["In", "2b", "1/3", "2/3", 0.4296], ["S", "2b", "1/3", "2/3", 0.806], ["S", "6c", 0.0809, 0.5642, 0.2648], ["S", "6c", 0.0939, 0.2203, 0.5874]], "relaxed_in": "r²SCAN", "starting_structure": "a measured one from the Crystallography Open Database", "slab": {"atoms": 72, "thickness_A": 26.3, "surface_cell": {"a": 6.39, "b": 10.11, "gamma": 90.0}}}, "ground_state": {"method": "r²SCAN", "program": "dft", "energy_above_hull_meV_per_atom": 8, "magnetic_order": "antiferromagnetic"}, "notes_on_the_results": {"notes": ["Those differ slightly, which adds to the error of any difference between the runs, and can by itself fail a check.", "Another cut of this face gives 0.65 J/m².", "The remaining notes are on the crystal's structure and ground state.", "Without a U, the gap in r²SCAN of a compound with moments on an open d shell can be several times too narrow."]}, "run_times": {"this_property": ["The learned potential PET-OMat, first guess at the structure, which DFT may not use (24 atoms): 8 s on 4 vCPUs (AMD EPYC).", "The learned potential PET-OMat, screening and relaxations of candidate slabs, 4 runs (at most 96 atoms): from 90 s (1 face) to 8.1 min (13 faces) on 16 vCPUs (AMD EPYC), summing to 16 min.", "r²SCAN relaxation in a fixed cell, 5 runs (spin-polarised, cell with vacuum): from 83 s (48 atoms, 6 k-points, 5 steps) to 2.9 min (72 atoms, 16 k-points, 5 steps) on 16 vCPUs (AMD EPYC), summing to 11 min.", "r²SCAN single point, 19 runs (spin-polarised): from 25 s (24 atoms, 28 k-points) to 16 min (72 atoms, 30 k-points, cell with vacuum) on 16 vCPUs (AMD EPYC), summing to 64 min.", "r²SCAN single point, 3 runs (24 atoms, spin-polarised): from 31 s (16 k-points) to 72 s (24 k-points) on 4 vCPUs (AMD EPYC), summing to 2.7 min.", "r²SCAN single point with band energies, 3 runs (72 atoms, spin-polarised, cell with vacuum): from 3.4 min (8 k-points, bands at 17 k-points) to 4.0 min (36 k-points, bands at 6 k-points) on 16 vCPUs (AMD EPYC), summing to 11 min.", "r²SCAN single point with band energies (24 atoms, 16 k-points, bands at 1 k-point, spin-polarised): 41 s on 4 vCPUs (AMD EPYC).", "HSE06 single point with band energies (24 atoms, 16 k-points, bands at 2 k-points, spin-polarised): 2.3 min on 16 vCPUs (AMD EPYC).", "HSE06 single point, 3 runs (48 atoms, 4 k-points, spin-polarised, cell with vacuum): 3.0 to 12 min each on 16 vCPUs (AMD EPYC), summing to 19 min.", "r²SCAN single point, 2 runs (72 atoms, spin-polarised, cell with vacuum): 3.9 min (4 k-points) and 23 min (36 k-points) on 16 vCPUs (AMD EPYC).", "r²SCAN relaxation in a fixed cell, 2 runs (spin-polarised, cell with vacuum, 7 steps): 7.6 min (48 atoms, 4 k-points) and 37 min (72 atoms, 9 k-points) on 16 vCPUs.", "Together these used 52 vCPU-hours.", "These runs were for 7 cuts of its faces together."]}}